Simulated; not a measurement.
{"formula": "ThTcBr", "space_group": "R-3m", "property": "band gap", "method": {"name": "HSE06, without phonons or spin–orbit coupling", "program": "dft", "known_error": "In our tests HSE06 closed several narrow gaps, of up to 0.3 eV, and an optical one of 0.75 eV. A zero can also be false where the real crystal has a lower symmetry."}, "notes": ["The calculation keeps the crystal's symmetry, so it could miss a gap that needs orbitals or charges to order, or atoms to pair."], "values": {"band_gap_eV": 0.0, "band_gap_with_spin_orbit_eV": null}, "structure": {"cell": {"a": 4.139, "c": 33.641}, "sites": [["Th", "6c", 0, 0, 0.0611], ["Tc", "6c", 0, 0, 0.3428], ["Br", "6c", 0, 0, 0.2122]], "relaxed_in": "r²SCAN+rVV10", "starting_structure": "a calculated one from the Open Quantum Materials Database"}, "ground_state": {"method": "r²SCAN+rVV10", "program": "dft", "energy_above_hull_meV_per_atom": 0, "band_gap_eV": 0.0, "band_gap_with_spin_orbit_eV": 0.0, "magnetic_order": "none"}, "notes_on_the_results": {"notes": ["HSE06 with spin–orbit coupling wasn't run, since so plain a metal would have no gap with it either."]}, "run_times": {"this_property": ["HSE06 single point with band energies (6 atoms, 100 k-points, bands at 5 k-points): 33 s on 16 vCPUs (AMD EPYC).", "HSE06 single point (6 atoms, 100 k-points): 16 s on 16 vCPUs (Intel Xeon Platinum 8488C).", "Together these used 13 vCPU-minutes."]}}